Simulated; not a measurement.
{"formula": "TiC", "space_group": "Fm-3m", "property": "barrier to an atom's migration", "of": {"atom": "C", "mechanism": "vacancy", "path": "the easiest"}, "method": {"name": "r²SCAN in a supercell, on paths from nudged elastic bands in the learned potential PET-OMat", "program": "The DFT code, with UPET 0.3.1 and ASE 3.30 for the paths"}, "notes": ["The barrier is the least energy, above the lowest form of one isolated vacancy, at which the hops that were found join into an endless path. The energy to make the vacancy, its binding to other defects, and zero-point motion are left out.", "Within one search, any second potential only recalculates the energies, with no atom moved, and its figures aren't given here.", "The search follows a limited number of forms and hops, and can miss a lower path.", "Fixed settings of the search for hops, unless a run says otherwise: BFGS relaxes the defect's forms to 0.015 eV/Å or for 150 steps, whichever comes first. A band starts with 5 to 9 images between its ends, and has springs of 1 eV/Å² and the improved tangent. FIRE moves it to 0.3 eV/Å or for 25 steps, and then, with its top image climbing and looser limits for the others, to 0.04 eV/Å or for 80 steps. A band that passes a resting place is split there. A top image that hasn't settled is then moved on its own, by BFGS. A hop is given up if its ends relax to other places, if over 0.12 eV/Å is left on its top image, or if an atom jumps over 2.2 Å between images. In a larger cell BFGS relaxes each form and saddle to 0.01 eV/Å or for 110 steps, with a saddle kept from moving along its band. Any band still running 120 minutes into the search is stopped, and so is any relaxation at 180 minutes.", "Fixed settings of DFT's correction of a hop: it takes up to 10 quasi-Newton steps, which start from the potential's force constants and move no atom over 0.2 Å. They end once the next is predicted to change the energy by under 0.02 eV, or 0.06 after the last that is allowed, and that change is added. A saddle whose first forces reach 0.15 eV/Å (rms) is also tested by a step off it."], "caution": "Some of these results are doubtful; see the notes after them.", "values": {"barrier_eV": 4.34, "path_crosses_the_crystal": "in all three directions", "hops_calculated_in_DFT": [{"between": "two C sites", "length_Å": 3.06, "direction": "along ⟨110⟩", "saddle_above_the_lowest_form_eV": 4.34}], "neighbours_of_the_moving_atom": {"at_the_limiting_saddle": "2 Ti at 1.87 Å, 4 more Ti at 2.66 Å and 4 C at 2.70 Å", "nearest_other_atom_there": "C at 3.50 Å", "nearest_Ti_there_had_they_not_moved": "1.53 Å", "nearest_Ti_when_it_is_on_its_lattice_site": "6 at 2.16 Å"}, "by_the_learned_potential_alone": {"barrier_without_size_correction_eV": 3.71, "energies_along_the_limiting_hop_without_size_correction_eV": [0.0, 1.1, 2.95, 3.71, 3.07, 1.19, 0.0], "limiting_hop_bows_by_Å": 0.0}}, "structure": {"cell": {"a": 4.328}, "sites": [["Ti", "4a", 0, 0, 0], ["C", "4b", 0.5, 0.5, 0.5]], "relaxed_in": "r²SCAN", "starting_structure": "a measured one from the Crystallography Open Database"}, "ground_state": {"method": "r²SCAN", "program": "dft", "energy_above_hull_meV_per_atom": 0, "magnetic_order": "none"}, "notes_on_the_results": {"notes": ["The supercell has 54 atoms and repeats every 9.2 Å, with the crystal's lattice held. The vacancy is neutral, since the crystal is a metal. PET-MAD was tried first, but didn't reach the saddle of a hop that might decide the barrier.", "The potential's own values and the neighbours at the saddle come from structures that the learned potential PET-OMat relaxed and DFT didn't. The potential was trained on PBE.", "For the vacancy and the saddle, DFT's energy is that of a structure which the potential relaxed and DFT didn't, since DFT's forces on it were already small.", "The barrier isn't corrected for the strain between the defect and its periodic copies, which is often worth 0.1 eV. The potential's correction, from a cell of 324 atoms (15.9 Å), wasn't applied, since not every form and saddle could be followed into that cell.", "On the potential's vacancy and saddle, r²SCAN found forces of 0.10 eV/Å (rms), so small that the energy to be gained by relaxing was only estimated.", "The potential's own barrier is rough, as any over 3 eV is, since a potential learns few cells that are so squeezed."]}, "run_times": {"this_property": ["The learned potential PET-MAD, relaxations and nudged elastic bands for a vacancy's hops (53 atoms, at least 1 path, minima and saddles relaxed again with 323 atoms): 3.4 min on 16 vCPUs (Intel Xeon).", "The learned potential PET-OMat, relaxations and nudged elastic bands for a vacancy's hops (53 atoms, at least 2 paths, minima and saddles relaxed again with 323 atoms): 4.2 min on 16 vCPUs (AMD EPYC).", "The learned potential PET-OMat, finite-difference Hessian to precondition DFT's steps, 2 runs (53 atoms): 28 to 30 s each on 4 vCPUs (AMD EPYC).", "r²SCAN single point, 2 runs (53 atoms, 5×5×5 k-mesh): 12 to 24 s each on 16 vCPUs (AMD EPYC).", "Together these used 2.2 vCPU-hours."]}}